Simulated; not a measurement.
{"material": "amorphous La₅₇Hf₄₃ oxide", "family": "amorphous high-κ oxides", "design": {"base": "La", "second": "Hf", "second_percent": 43, "third": null, "third_percent": 0, "fourth": null, "fourth_percent": 0, "nitrogen": 0}, "nominal_atomic_percent": {"Hf": 15.84, "La": 20.99, "O": 63.17}, "method": "The learned potential PET-MAD-S 1.6 cooled 6 melts of about 101 atoms (starting temperature 4400 to 4500 K) at 97 to 98 K/ps, with its pressure corrected to DFT's, to 45% of their starting temperature, and then to 300 K in a few ps. r²SCAN+rVV10 then relaxed each glass's atoms and volume at 0 K. Springs kept the hot anions from pairing. So fast a quench leaves more disorder than a real glass has, and the composition may really crystallise or unmix. VASP then calculated the cells in r²SCAN+rVV10 at one k-point, without spin. A learned potential proposes how the ions follow a strain or a field, and directions in which it slides are pinned. That can leave one cell's modulus a fifth too high. The moduli are Voigt's averages, an upper bound. Neighbours are counted within 1.32 times the cation's usual distance to its three nearest anions, and their means are over the cations. The mean bond length averages each kind of bond's median. The formation energy is from the elements' crystals and molecules, with no correction. The electrons' responses are plain r²SCAN's. The spectrum is of independent electrons on a finer mesh, with the empty bands raised by HSE06's shift. Tauc's line is fitted where α is 30,000 to 200,000 per cm, and no gap is given where it ends well below the cells' lowest transitions. The index is at 633 nm, from ε∞ in a finite field, with that spectrum's dispersion.", "check_against_measurements": {"summary": "Against measurements on dense films and bulk glasses of oxides and oxynitrides, this method's mean error, and its root-mean-square error in a change, were: density 1% low and 5% (45 cases); Young's modulus 18% low and 21% (29 cases); index 1% high and 3% (34 cases); dielectric constant κ 3% low and 37% (76 cases); Tauc gap 13% low and 23% (31 cases, and 1 with no value). Over amorphous materials of all sorts, they were 1% high and 2% for 50 bond lengths, and 1% high and 13% for 53 coordination numbers. No formation energy or thermal conductivity was compared.", "properties": {"density": {"bar": "met", "least_change_taken_as_resolved": "12%"}, "Young's modulus": {"bar": "missed, with an error in a change of 21% (23% among films), against a bar of 11% and 64% for predicting no change", "least_change_taken_as_resolved": "26%"}, "refractive index": {"bar": "missed, with an error in a change of 4.1% among films, against a bar of 3.5% and 19% for predicting no change", "least_change_taken_as_resolved": "7%"}, "dielectric constant κ": {"bar": "missed, with an error in a change of 37% (45% among films), against a bar of 15% and 90% for predicting no change", "least_change_taken_as_resolved": "57%"}, "Tauc gap": {"bar": "missed, with an error in a change of 23%, against a bar of 9% and 39% for predicting no change", "least_change_taken_as_resolved": "26%"}, "mean bond length": {"bar": "missed, with an error in a change of 2.7% among films, against a bar of 2% and 22% for predicting no change", "least_change_taken_as_resolved": "4%"}, "mean coordination number": {"bar": "missed, with an error in a change of 13% (15% among films), against a bar of 10% and 69% for predicting no change", "least_change_taken_as_resolved": "17%"}}}, "known_limit": "In the comparison with measurements, five of nine films with much La or Zr had a calculated κ of 1.6 to 1.8 times the measured one, though two of LaLuO₃ had a third too little. So a rise in κ that comes from adding either may not be real.", "density_g_per_cm3": {"mean": 7.528, "standard_error": 0.081, "cells": 6}, "youngs_modulus_gpa": {"mean": 99.712, "standard_error": 4.084, "cells": 6}, "refractive_index": {"mean": 2.083, "standard_error": 0.009, "cells": 4}, "static_dielectric_constant": {"mean": 23.611, "standard_error": 0.319, "cells": 4}, "tauc_gap_ev": {"mean": 5.311, "standard_error": 0.054, "cells": 4}, "mean_coordination": {"mean": 6.585, "standard_error": 0.059, "cells": 6}, "mean_bond_length_angstrom": {"mean": 2.332, "standard_error": 0.007, "cells": 6}, "formation_energy_ev_per_atom": {"mean": -3.755, "standard_error": 0.008, "cells": 6}, "neighbours": {"Hf": {"O": {"number": 5.948, "median_distance_angstrom": 2.086}}, "La": {"O": {"number": 7.062, "median_distance_angstrom": 2.488}}, "O": {"Hf": {"number": 1.487, "median_distance_angstrom": 2.086}, "La": {"number": 2.354, "median_distance_angstrom": 2.488}}}, "spectrum": {"note": "Near and below the gap it includes the defect states that so fast a quench leaves.", "photon_energy_ev": [4.3, 4.8, 5.3, 5.8, 6.3, 6.8, 7.3, 7.8, 8.3], "epsilon_2": [0.0, 0.004, 0.05, 0.376, 1.399, 3.165, 4.645, 4.864, 4.891]}, "notes_on_the_results": {"remarks": ["HSE06's highest filled and lowest empty levels at Γ, which may be a defect's, lie 4.99, 4.86, 4.66, 4.90 eV apart in the cells. It puts the six levels on each side of the gap 1.12 eV further apart, on average, than r²SCAN does.", "Tauc's line is fitted to the cells' mean r²SCAN spectrum of independent electrons, raised by that much, where α is 30,000 to 200,000 cm⁻¹. α first reaches 10,000 cm⁻¹ at 5.45 eV and 100,000 cm⁻¹ at 6.10 eV.", "The cells' own indices are 2.057, 2.084, 2.099, 2.094, and those cells' mean density is 7.626 g/cm³."]}, "run_times": ["melt and quench on the learned potential PET-MAD-S 1.6, 5 runs (98 to 103 atoms): 5,199 to 12,194 s each on 4 vCPUs (AMD EPYC, Intel Xeon).", "r²SCAN+rVV10 relaxation in VASP, 6 runs (98 to 103 atoms): 651 to 2,847 s each on 16 vCPUs (AMD EPYC, Intel Xeon).", "r²SCAN response to a field in VASP, 4 runs (98 to 103 atoms): 1,911 to 3,703 s each on 16 vCPUs (AMD EPYC, Intel Xeon).", "r²SCAN+rVV10 force constants in VASP, 4 runs (98 to 103 atoms): 771 to 2,779 s each on 16 vCPUs (AMD EPYC, Intel Xeon).", "r²SCAN+rVV10 elastic constants in VASP, 6 runs (98 to 103 atoms): 1,272 to 3,362 s each on 16 vCPUs (AMD EPYC, Intel Xeon).", "HSE06 levels in VASP, 4 runs (98 to 103 atoms): 362 to 660 s each on 16 vCPUs (AMD EPYC, Intel Xeon).", "r²SCAN optical spectrum in VASP, 4 runs (98 to 103 atoms): 865 to 1,078 s each on 16 vCPUs (AMD EPYC, Intel Xeon).", "r²SCAN response to a field in VASP (again, by damped steps, as the Born charges had missed their sum rule) (98 atoms): 1,827 s on 16 vCPUs (Intel Xeon).", "melt and quench on the learned potential PET-MAD-S 1.6 (with VASP's single points, to correct its pressure) (103 atoms): 8,940 s on 4 vCPUs (Intel Xeon)."]}